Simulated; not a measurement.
{"subject": "Diffusion of one Al adatom on monolayer MoSe₂", "series": ["Adatoms on monolayer MoSe₂, in which the adatom changes", "Al adatoms on free-standing monolayers, in which the monolayer changes"], "substrate": "The cell has Mo₁₆Se₃₂ and one adatom, in 13.22 × 13.22 Å at 60°, and is 18.8 Å high. The sheet is free-standing, with no atom held, and its unstrained r²SCAN+rVV10 lattice constant is 3.304 Å. The clean slab was relaxed in each semilocal method, also from one random shake, which found nothing lower by over 0.02 eV.", "method": {"r²SCAN+rVV10": "Plane-wave PAW in the DFT code, with a cutoff of 450 eV (the middle of a smooth one), 2 × 2 k-points centred on Γ, Gaussian smearing of 0.01 eV extrapolated to zero, and a dipole correction. Spin is collinear, with a free moment. Each site and saddle is converged to 0.03 eV/Å on DFT's own forces, and each saddle's DFT curvature along its path is negative or nearly zero, unless a doubt says otherwise. Forces had an SCF tolerance of 1e-6 eV an atom, which is looser than the default. Each energy had the default, and the program's search for lower electronic states.", "rev-vdW-DF2": "Converged in the same way at its own lattice constant (-0.0%), with a cutoff of 420 eV. Its points began at r²SCAN+rVV10's, and it had no search of its own for other sites or paths.", "PBEsol": "Converged in the same way at its own lattice constant (-1.1%), with a cutoff of 420 eV. Its points began at r²SCAN+rVV10's, and it had no search of its own for other sites or paths.", "HSE06+D3(BJ)": "Single points on r²SCAN+rVV10's structures, at 420 eV, with the search for lower electronic states. D3 has its published weights, under which its coefficients can jump along a path, so the barriers are HSE06's without it. Only each route's highest saddle was repeated.", "search": "The learned potential PET-MAD-S v1.6.0, corrected to this case's 47 r²SCAN+rVV10 points, proposed the structures. From 7 unlike places it found 1 site and traced 1 path between sites. Exchange with the surface's atoms isn't covered. Every energy here is DFT's, but which sites a saddle joins, and the stability of each point in other directions, rest on that corrected potential.", "left_out": "The energies have no zero-point or thermal part, and no spin–orbit coupling. The cell is neutral, and the surface has no defects but those named."}, "known_errors": ["Against 87 measured barriers on flat faces, mostly of metals, r²SCAN+rVV10's median error is 26% (0.08 eV), more often too high than too low, which misses our mark of 20%. Between cases that share an adatom or a substrate and differ by over 0.1 eV, it has the right order in 169 of 186 pairs, with a mean error of 47% of the mean difference. The measurements have errors too, and those of different laboratories sometimes differ severalfold. Only 9 of them aren't on metals (Ge(001), Si(001), TiO2(110), graphene), and there the median error is 31% (0.09 eV), or 26% in PBEsol.", "Against 26 measured adsorption energies of metal atoms, nearly all on metals, r²SCAN+rVV10's median error is 26% (0.53 eV; always guessing the measured median gives 15%), and it binds too strongly in 21. That misses our mark of 10%.", "A harder search from other starts, begun on another potential, was made for 10 random cases of this sort. It changed 1 of 8 barriers by over 0.03 eV (+0.03 eV), and 1 more had a value in only one of the searches. Rearranged structures are only met by chance, and it met one over 0.1 eV below the usual search's lowest in none of those cases. In one its lowest site was 0.4 eV (15%) higher.", "In 5 random cases on sheets, a wider cell changed barriers by a mean of 0.01 eV (2% of their mean size) and at most 0.02 eV, and adsorption energies by a mean of 0.03 eV (1% of their mean size) and at most 0.08 eV. In 1 case the larger cell gave no barrier."], "meanings": "An adsorption energy is from the clean slab and the free atom, and is negative where the atom binds. A barrier for hopping is the highest saddle on the lowest route that was found from the adatom's lowest site to a copy of it, less that site's energy. A structure counts as rearranged, and not as a site, if an atom of the slab has left its place, or if the adatom lies over 2 Å below where it would touch the slab from above (by covalent radii).", "doubts": ["Some of these results are doubtful; see the notes after them."], "energies_eV": {"barrier for hopping, in the easiest direction": {"r²SCAN+rVV10": 0.236, "rev-vdW-DF2": 0.2, "PBEsol": 0.267, "HSE06": 0.25}, "adsorption energy": {"r²SCAN+rVV10": -1.388, "rev-vdW-DF2": -1.367, "PBEsol": -1.547, "HSE06+D3(BJ)": -1.66}}, "agreement_between_methods": ["The barrier for hopping spans 0.067 eV among these 4 methods, or 28% of their mean size.", "The adsorption energy spans 0.293 eV among these 4 methods, or 20% of their mean size.", "They agree on the sign of each energy that more than one of them gives."], "rates_per_second": {"about": "At 25, 100, 250 and 400 °C, for crossing one copy of that saddle from the site that its barrier counts from, by transition-state theory with no tunnelling or recrossing. Every method takes r²SCAN+rVV10's prefactors, which treat the adatom alone, on a held slab, as a quantum harmonic oscillator. The prefactors haven't been checked against measurements, and an error of 0.1 eV in a barrier changes a rate 49-fold at 25 °C and 5.6-fold at 400 °C.", "hopping, in the easiest direction": {"prefactor": "6.7e12, 6.7e12, 6.6e12, 6.6e12 (from vibrations of 4.1, 4.4 and 5.7 THz at the site, and 3.0 and 5.4 THz across the saddle)", "r²SCAN+rVV10": "6.9e8, 4.3e9, 3.5e10, 1.1e11", "rev-vdW-DF2": "2.8e9, 1.3e10, 7.8e10, 2.1e11", "PBEsol": "2.1e8, 1.6e9, 1.8e10, 6.6e10", "HSE06": "4.0e8, 2.8e9, 2.6e10, 8.8e10", "fastest_over_slowest": "14, 8, 4.4, 3.2"}}, "routes_in_r²SCAN+rVV10": {"barrier for hopping, in the easiest direction": "Routes of this height span the whole plane. On the corrected potential one of them has 1 move, of 3.3 Å, and advances by (3.3, 0.0) Å."}, "sites_and_saddles_in_r²SCAN+rVV10": {"lowest site": {"place": "the site above Mo", "nearest_neighbours_A": "1 Se at 2.60, 2 Se at 2.69, 1 Mo at 3.40", "height_over_the_clean_slab's_outermost_atom_A": 1.8, "most_displaced_atom_of_the_slab": "Mo, by 0.12 Å", "adatom's_Bader_charge_e": 0.93, "adatom's_Hirshfeld_moment_muB": 0.02, "cell's_moment_muB": 1.0, "highest_filled_and_lowest_empty_level_at_the_sampled_k_points_from_the_vacuum_eV": {"r²SCAN+rVV10": [-3.98, -3.74], "HSE06+D3(BJ)": [-4.3, -3.51]}, "atoms_around_the_adatom_A": "Al 0.00 0.00 0.00; Se 0.00 -1.88 -1.79; Se 1.70 1.09 -1.77; Se -1.70 1.09 -1.77; Mo 0.00 0.11 -3.40; Se 3.35 -1.78 -1.75; Se -3.35 -1.78 -1.75"}, "saddle of the hop": {"energy_over_the_lowest_site_eV": 0.236, "place": "a hexagon's centre", "nearest_neighbours_A": "1 Se at 2.62, 2 Se at 2.79", "height_over_the_clean_slab's_outermost_atom_A": 1.94, "most_displaced_atom_of_the_slab": "Mo, by 0.08 Å", "adatom's_Bader_charge_e": 0.86, "adatom's_Hirshfeld_moment_muB": 0.06, "cell's_moment_muB": 1.0, "highest_filled_and_lowest_empty_level_at_the_sampled_k_points_from_the_vacuum_eV": {"r²SCAN+rVV10": [-3.9, -3.69], "HSE06+D3(BJ)": [-4.13, -3.43]}, "adatom's_rough_share_of_the_motion_along_the_path": 0.78, "atoms_around_the_adatom_A": "Al 0.00 0.00 0.00; Se 0.00 1.74 -1.95; Se 1.67 -1.15 -1.92; Se -1.67 -1.15 -1.92; Mo 1.73 0.78 -3.59; Mo -1.73 0.78 -3.59; Mo 0.00 -2.10 -3.58"}}, "clean_surface": {"band_edges_on_a_Γ_centred_3x3_mesh_from_the_vacuum_eV": {"r²SCAN+rVV10": [-5.58, -4.01], "HSE06+D3(BJ)": [-5.72, -3.81]}, "the_same_at_the_k_points_of_the_adatom's_runs,_which_can_miss_the_edges": {"r²SCAN+rVV10": [-5.69, -3.86], "HSE06+D3(BJ)": [-5.86, -3.64]}}, "free_atom": {"moment_muB": {"r²SCAN+rVV10": 1.0, "rev-vdW-DF2": 1.0, "PBEsol": 1.0, "HSE06+D3(BJ)": 1.0}}, "notes_on_the_results": {"doubts": ["For the saddle of the hop, the program warned in rev-vdW-DF2 that it couldn't confirm the electronic state as the lowest.", "For the saddle of the hop, the program warned in PBEsol that it couldn't confirm the electronic state as the lowest.", "For the saddle of the hop, the program warned in HSE06+D3(BJ) that D3's coefficients switch near this geometry, which affects the adsorption energy."]}, "run_times": ["r²SCAN+rVV10 scan of a sheet's lattice constant in the DFT code (3 atoms): 17 s on 8 vCPUs (AMD EPYC).", "r²SCAN+rVV10 relaxation of a clean slab (48 atoms): 177 s on 16 vCPUs (AMD EPYC).", "search for sites and paths on the learned potential PET-MAD-S v1.6.0 (49 atoms): 40 s on 8 vCPUs (Intel Xeon).", "r²SCAN+rVV10 single points that steer the search in the DFT code, 5 runs (49 atoms): 11 to 17 s each on one H100.", "search for sites and paths on the learned potential PET-MAD-S v1.6.0, corrected to the DFT points so far, 4 runs (49 atoms): 56 to 319 s each on 8 vCPUs (AMD EPYC, Intel Xeon).", "r²SCAN+rVV10 points that settle a minimum, and its search for lower states, in the DFT code (49 atoms): 101 s on one H100.", "r²SCAN+rVV10 points that settle a saddle, and its search for lower states, in the DFT code, 2 runs (49 atoms): 82 to 130 s each on one H100.", "r²SCAN+rVV10 single point of a clean slab, with the search for lower states, in the DFT code (48 atoms): 176 s on 16 vCPUs (AMD EPYC).", "r²SCAN+rVV10 states of a free atom in the DFT code (1 atoms): 222 s on 8 vCPUs (AMD EPYC).", "r²SCAN+rVV10 single point of a clean slab, for its band edges, in the DFT code (48 atoms): 9 s on one H200.", "r²SCAN+rVV10 single points for the adatom's vibrations in the DFT code, 2 runs (49 atoms): 22 s each on one H100.", "rev-vdW-DF2 scan of a sheet's lattice constant in the DFT code (3 atoms): 22 s on 8 vCPUs (AMD EPYC).", "rev-vdW-DF2 relaxation of a clean slab, 2 runs (48 atoms): 13 to 74 s each on 16 vCPUs (AMD EPYC).", "rev-vdW-DF2 single point of a clean slab, with the search for lower states, in the DFT code (48 atoms): 49 s on 16 vCPUs (AMD EPYC).", "rev-vdW-DF2 states of a free atom in the DFT code (1 atoms): 147 s on 8 vCPUs (AMD EPYC).", "rev-vdW-DF2 points that settle a minimum, and its search for lower states, in the DFT code (49 atoms): 47 s on one H100.", "rev-vdW-DF2 points that settle a saddle, and its search for lower states, in the DFT code (49 atoms): 76 s on one H100.", "PBEsol scan of a sheet's lattice constant in the DFT code (3 atoms): 14 s on 8 vCPUs (AMD EPYC).", "PBEsol relaxation of a clean slab, 2 runs (48 atoms): 9 to 67 s each on 16 vCPUs (AMD EPYC).", "PBEsol single point of a clean slab, with the search for lower states, in the DFT code (48 atoms): 39 s on 16 vCPUs (AMD EPYC).", "PBEsol states of a free atom in the DFT code (1 atoms): 65 s on 8 vCPUs (AMD EPYC).", "PBEsol points that settle a minimum, and its search for lower states, in the DFT code (49 atoms): 52 s on one H100.", "PBEsol points that settle a saddle, and its search for lower states, in the DFT code (49 atoms): 73 s on one H100.", "HSE06+D3(BJ) single point of a clean slab, with the search for lower states, in the DFT code (48 atoms): 41 s on one H200.", "HSE06+D3(BJ) states of a free atom in the DFT code (1 atoms): 56 s on 8 vCPUs (AMD EPYC).", "HSE06+D3(BJ) single point of a clean slab, for its band edges, in the DFT code (48 atoms): 15 s on one H200.", "HSE06+D3(BJ) single points, with the search for lower states, in the DFT code (49 atoms): 102 s on one H100."]}